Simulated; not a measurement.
{"formula": "SrAlAmO4", "space_group": "I4mm", "property": "relaxed structure and formation energy", "method": {"name": "r²SCAN", "program": "dft", "known_error": "On compounds of Pa to Cm in our tests, with or without rVV10, it missed over 50 measured formation enthalpies by 0.07 to 0.08 eV per atom and 147 volumes by 2.2% on average."}, "notes": ["DFT took every step of the relaxation. No distortion of lower symmetry was looked for, except any that an order of spins or orbitals brings, so the crystal may be unstable against one.", "The hull is built from a list of measured and predicted phases of these elements, in the same method. Most of those were relaxed by a learned potential and then loosely by DFT, which in a few left the potential's cell as it was.", "In our tests the cohesive energies of Th to Cm missed by up to 1 eV per atom.", "The density takes Am's mass number as 243.", "A label such as O1 counts that element's sites, in the structure's order.", "Our list of phases has no other structure of this formula, so none was compared.", "Nearly all the compounds of Am from which the hull is built are copies of like elements' compounds, so a missing competing phase is likelier than usual.", "A partly filled 5f shell has several states in r²SCAN, and a calculation can end in one that is up to 0.1 eV per atom above the lowest, with another gap and another ranking of the magnetic orders. In our tests against measurement, r²SCAN bound trivalent americium too weakly, by about 0.8 eV for each Am atom, and tetravalent by 0.4. So it can make americium divalent where it really isn't.", "The moments on americium are the spins alone, without the orbital moment. In trivalent americium, the usual kind, the orbital moment cancels the spin, so americium may really have no moment.", "Americium has no stable isotope, so this crystal is radioactive.", "Its gap is called direct or indirect in the zone of the magnetic cell, which is twice as large as the crystal's primitive cell and folds its bands. r²SCAN puts the filled 5f levels of americium too high and the empty ones too low, so the real gap may be much wider than r²SCAN's, as it was by 1.5 to 2 eV in our tests of three dioxides.", "r²SCAN can choose the wrong magnetic order, or give one to a crystal that really has none."], "values": {"formation_energy_eV_per_atom": -3.227, "energy_above_hull_meV_per_atom": 18, "cohesive_energy_eV_per_atom": 5.95, "band_gap_eV": 0.43, "gap_is_direct": false, "least_direct_gap_eV": 0.65, "density_g_per_cm3": 8.16, "volume_Å3_per_atom": 12.26, "magnetic_order": "antiferromagnetic", "kind_of_order_is_decided_in_this_method": true, "net_moment_μB_per_formula_unit": 0.0, "dimensions_of_bonding": 3, "is_polar": true, "nearest_neighbours_Å": {"Al–O": 1.87, "Am–O": 2.37, "Sr–O": 2.43}, "neighbours": {"Sr": "9 O (1 at 2.43, 4 at 2.62 and 4 at 2.65 Å)", "Al": "6 O (4 at 1.87 and 2 at 2.01 Å) [AlO₆ octahedron, angles 87 to 93°]", "Am": "9 O (1 at 2.37, 4 at 2.51 and 4 at 2.65 Å)", "O1": "1 Al at 2.01 Å, 1 Sr at 2.43 Å and 4 Am at 2.65 Å", "O2": "1 Al at 2.01 Å, 1 Am at 2.37 Å and 4 Sr at 2.65 Å", "O3": "2 Al at 1.87 Å (173° apart), 2 Am at 2.51 Å and 2 Sr at 2.62 Å"}, "shortest_distances_of_other_pairs_Å": {"Sr–Al": 3.15, "Al–Am": 3.19, "Sr–Am": 3.52, "Sr–Sr": 3.73, "Al–Al": 3.73, "Am–Am": 3.73}, "lowest_mixture_of_other_formulas": [{"formula": "Sr3Al4O9", "space_group": "P-1", "share_of_atoms": 0.416, "formation_energy_eV_per_atom": -3.296, "structure_is_by_analogy": true}, {"formula": "Am2O3", "space_group": "Ia-3", "share_of_atoms": 0.357, "formation_energy_eV_per_atom": -3.215}, {"formula": "Sr10Al6O19", "space_group": "C2/c", "share_of_atoms": 0.227, "formation_energy_eV_per_atom": -3.199, "structure_is_from": "the Materials Project"}], "energy_above_that_mixture_meV_per_atom": 18}, "structure": {"cell": {"a": 3.73, "c": 12.337}, "sites": [["Sr", "2a", 0, 0, 0], ["Al", "2a", 0, 0, 0.3599], ["Am", "2a", 0, 0, 0.7148], ["O", "2a", 0, 0, 0.1969], ["O", "2a", 0, 0, 0.5224], ["O", "4b", 0, 0.5, 0.3511]], "relaxed_in": "r²SCAN", "before_relaxation": {"source": "a guess, made by putting other elements into another crystal's structure, with its cell estimated from like compounds, by learned potentials and a fit to DFT's volumes", "space_group": "I4mm", "cell": {"a": 3.73, "c": 12.278}, "sites": [["Sr", "2a", 0, 0, 0], ["Al", "2a", 0, 0, 0.358], ["Am", "2a", 0, 0, 0.7157], ["O", "2a", 0, 0, 0.1961], ["O", "2a", 0, 0, 0.5211], ["O", "4b", 0, 0.5, 0.3492]]}}, "notes_on_the_results": {"notes": ["Through its 9 O, Sr shares faces with 4 Sr, 4 Al and 1 Am, edges with 4 Am, and corners with 4 Sr, 1 Al and 4 Am. Through its 6 O, Al shares faces with 4 Sr and 4 Am, and corners with 1 Sr, 4 Al (Al–O–Al 173°) and 1 Am. Through its 9 O, Am shares faces with 1 Sr, 4 Al and 4 Am, edges with 4 Sr, and corners with 4 Sr, 1 Al and 4 Am.", "The formation energy is relative to fcc Sr (ferromagnetic in r²SCAN, unlike the real metal; the moments lower that metal by about 8 meV per Sr atom), fcc Al, distorted double hcp Am (antiferromagnetic in r²SCAN, unlike the real metal) and O₂ molecules.", "The relaxed crystal is itself among the listed phases, one built by analogy with a form of SrEuAlO₄.", "In its magnetic order, a distortion strains the crystal by up to 0.7%, which is averaged out in the structure that is given. Before that averaging, Am has 9 O at 2.37 to 2.67 Å.", "Its bands and formation energy have no values with spin–orbit coupling, since the further runs for that didn't find the crystal's gap again, even without the coupling. In r²SCAN their gaps are 0.15 eV with it and 0.17 eV without it, on their own k-mesh."]}, "run_times": {"relaxation_and_ground_state": ["r²SCAN single point, 9 runs (spin-polarised): from 20 s (7 atoms, 100 k-points) to 82 s (14 atoms, 200 k-points, light settings) on 4 vCPUs (Intel Xeon), summing to 7.0 min.", "r²SCAN single point, 5 runs (spin-polarised): from 11 s (14 atoms, 288 k-points, light settings) to 10 min (14 atoms, 512 k-points) on 16 vCPUs, summing to 14 min.", "r²SCAN relaxation, 3 runs (spin-polarised): from 33 s (7 atoms, 400 k-points, 7 steps) to 70 s (14 atoms, 480 k-points, 2 steps) on 16 vCPUs (Intel Xeon), summing to 2.6 min.", "r²SCAN single point with band energies, 2 runs (14 atoms, 512 k-points, spin-polarised): 3.3 min (bands at 133 k-points) and 5.5 min (bands at 27 k-points) on 16 vCPUs (Intel Xeon).", "r²SCAN single point with band energies (14 atoms, 72 k-points, bands at 12 k-points, spin-polarised): 49 s on 4 vCPUs (Intel Xeon).", "r²SCAN+SOC single point with band energies, 2 runs (14 atoms, 72 k-points): 58 s (bands at 12 k-points) and 4.3 min (with a search for the band edges over many further k-points) on 16 vCPUs.", "Together these used 8.6 vCPU-hours."]}}